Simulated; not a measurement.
{"formula": "CrF3", "space_group": "Fd-3m", "property": "altermagnetism and spin splitting", "method": {"name": "r²SCAN+U (U = 1 eV on Cr)", "program": "dft", "known_error": "Its classing of a given order agreed with a second analysis for all 137 antiferromagnets in our tests, so it is as sure as the calculated order and structure."}, "notes": ["These values belong to the calculated collinear order, which may well not be the real one, and another order would have others.", "The remaining notes are on the crystal's structure and ground state.", "In our tests on five chlorides and bromides, the gap in r²SCAN with a U was up to 1.5 eV too narrow. We have tested no fluoride, whose gap may be several eV too narrow.", "r²SCAN+U can choose the wrong magnetic order, or give one to a crystal that really has none."], "caution": "Some of these results are doubtful; see the notes after them.", "values": {"is_altermagnet": false, "largest_spin_moment_within_a_sphere_μB": 2.4, "best_other_order_less_best_altermagnet_meV_per_magnetic_atom": null}, "measured": ["Measured on CrF3 (R-3c): ordered moment 3 μB (for Cr, 4.2 K).", "Measured on CrF3 (rhombohedral VF3 type, R-3c): ordered moment 3 μB (for Cr, neutron diffraction)."], "structure": {"origin_choice": 2, "cell": {"a": 10.174}, "sites": [["Cr", "16c", 0, 0, 0], ["F", "48f", 0.3131, 0.125, 0.125]], "relaxed_in": "r²SCAN+U (U = 1 eV on Cr)", "starting_structure": "a calculated one from the Open Quantum Materials Database"}, "ground_state": {"method": "r²SCAN+U", "program": "dft", "energy_above_hull_meV_per_atom": 19, "magnetic_order": "antiferromagnetic"}, "notes_on_the_results": {"notes": ["In the calculated order, spins are opposed in 2/3 of the Cr–Cr pairs at 3.60 Å. The real crystal's pattern can be another.", "It isn't an altermagnet, since a translation takes one spin's atoms to the other's, which makes the two spins' bands the same at every k-point. Of the orders that were searched, the best altermagnet lies within 0.5 meV per Cr of it, which is too close to rank. That compares the best order of each sort on the structure and k-points of the search's rougher runs, and so leaves out what each gains by relaxing. The two oppose about the same shares of the near pairs of spins, so a list of orders by those shares may show them as one.", "The remaining notes are on the crystal's structure and ground state.", "The crystal lies 19 meV per atom above another structure of this formula, a measured one (COD 2102652) in space group R-3c.", "In rougher runs, whose k-points may differ, another magnetic order lies only 1.4 meV per Cr above the one that is given, and has a gap in r²SCAN+U that is about 0.5 eV narrower.", "In its magnetic order, a distortion shifts atoms by up to 0.02 Å, which is averaged out in the structure that is given."]}}